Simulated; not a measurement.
{"material": "amorphous SiO₂/largely crystalline HfO₂ with an oxide layer of 50% In and 50% Li, at 3.6×10¹⁴ cations/cm²", "family": "thinner and thicker dipole layers between amorphous silica and largely crystalline hafnia", "design": {"dopant": "Li", "codopant": "In", "share": 50, "cations": 4}, "added_cations_1e14_per_cm2": {"In": 1.81, "Li": 1.81}, "method": "Learned potentials made this structure. NEP89 quenched the two films, and PET-MAD relaxed them, and then, with every mass set to 25 u, melted the middle of the stack at 5000 K, held it at 3200 K for 4.5 ps, cooled it to 1400 K in 9 ps and then to 100 K, and relaxed it. r²SCAN at 500 eV (PAW, Γ point, dipole correction) then relaxed it for up to 12 steps, towards 0.12 eV/Å. Atoms tagged 0 stayed where the potentials put them, and those tagged 2 moved as one body. The undoped stacks' and crystalline oxides' values were calculated beforehand in the DFT code, with the same PAW files. A threshold shift is the vacuum step of a blank, which is the same stack with a layer of HfO₂, less this stack's. The blank's layer has as many cations as this one. What HSE06 adds to the blank is taken from a blank with eight. No cell was tested for whether bonds still join the silica to the hafnia.", "check_against_measurements": "At this dose the method failed its check. With La, Al and Y, mean shifts from the blank were 0.165 V off, where predicting no shift gives 0.166, though the three came out in the measured order. From the stack with no layer, which wasn't the check's zero, they were 0.05 V off. The measured values were interpolated or scaled from other doses, and the other elements and quantities are unchecked at this one. No measured shift was compared for In. No measured shift was compared for Li.", "limits": "There is no silicon channel, gate metal or fixed charge, and the layer was put at the interface by hand. The potentials have no explicit long-range electrostatics. PET-MAD's energies favour large dipoles more than r²SCAN's do, so it probably exaggerates differences between layers. The slab's free faces can set its gap. The melt's height is fixed by an assumed volume for each oxide, which the added thickness mostly repeats.", "note": "This is one small glass. Its step scatters from glass to glass by 0.6 to 1.2 V, depending on the layer, so only the mean of many is a prediction. A state's shares are as the DFT code divides it among the atoms, and another division would give other shares.", "zero_of_the_shifts": "The blank only adds HfO₂ to HfO₂, which should shift nothing, yet its vacuum step lies 0.21 ± 0.05 V from that of the stack with no layer, for an unknown cause. So the zero of these shifts is unsure by about that much, and those from the blank were mostly more negative than the measured ones.", "threshold_shift_of_all_cells_V": {"mean": -0.477, "standard_error": 0.083, "cells": 128, "mean_from_the_stack_with_no_layer": -0.264}, "r2SCAN": {"vacuum_step_hafnia_less_silica_eV": -1.657, "slab_gap_eV": 3.297, "highest_filled_state_shares": {"O": 0.94, "Si": 0.01, "Hf": 0.03, "In": 0.01, "Li": 0.0}, "lowest_empty_state_shares": {"O": 0.5, "Si": 0.06, "Hf": 0.0, "In": 0.44, "Li": 0.0}, "threshold_shift_V": 0.385, "largest_force_left_eV_per_angstrom": 0.081, "dopants": {"In": {"effective_coordination_number": 3.34, "oxygen_bond_angstrom": 2.023, "share_of_its_oxygens_on_Si": 0.71, "share_of_its_oxygens_on_Hf": 0.29}, "Li": {"effective_coordination_number": 2.73, "oxygen_bond_angstrom": 2.006, "share_of_its_oxygens_on_Si": 0.67, "share_of_its_oxygens_on_Hf": 0.83}}, "Si_O_Si_bridges": 40, "oxygens_on_one_Si": 16, "O_O_bonds": 0}, "structure_from_the_learned_potentials": {"cell_angstrom": [10.5, 10.5, 28.0], "elements": "O Si O O O Si Si Si Si O O Si O O O O Si O O O O O O Si O Si O O O O O Si O O O O Si O O Si O O Si O Si Si O O O Si Si Si Si O Si Si O Si O O O Si Si O O O O O O O O O O Hf O O O Hf Hf Hf O O O Hf O O O O Hf Hf Hf Hf O Hf Hf O O O O O Hf Hf O O O Hf Hf Hf O O O O O O O Hf O O O O O O O Hf O O Hf Hf Hf O O Hf O O O O Hf O O O O O O Hf O In Li Li O O In O", "tags": "10011101111111000001100011010111011110101011100001010001110100000111000122221112212121111111212211222121222122221112111221121212211122112211221211111111", "positions_angstrom": [[4.266, 1.566, 12.344], [4.524, 10.298, 6.136], [1.972, 4.996, 6.682], [3.381, 10.464, 10.278], [1.887, 2.964, 10.379], [2.577, 5.015, 14.118], [3.104, 3.962, 7.252], [7.836, 6.556, 11.375], [6.091, 9.261, 11.282], [0.55, 7.396, 11.11], [8.584, 6.671, 12.807], [8.026, 1.242, 11.026], [8.453, 2.106, 15.113], [7.132, 5.117, 11.039], [4.598, 0.019, 7.774], [3.506, 0.895, 5.473], [0.924, 6.164, 7.147], [7.426, 4.479, 6.529], [9.435, 8.549, 8.846], [10.422, 4.816, 11.784], [4.767, 9.433, 12.246], [1.912, 10.171, 7.077], [0.801, 6.593, 8.716], [9.848, 1.529, 6.48], [9.033, 7.398, 15.294], [7.986, 7.564, 14.063], [3.828, 8.836, 5.912], [7.379, 2.553, 10.305], [4.62, 3.964, 6.585], [1.527, 6.112, 13.388], [2.371, 5.543, 10.969], [10.206, 7.352, 9.682], [3.237, 8.404, 8.43], [7.173, 4.576, 16.504], [1.981, 8.903, 14.951], [2.243, 1.135, 15.198], [3.674, 0.125, 11.899], [7.57, 10.186, 7.729], [6.585, 6.773, 14.377], [2.565, 8.672, 6.956], [6.902, 0.175, 11.527], [9.697, 3.078, 6.887], [4.294, 3.177, 12.579], [2.371, 10.345, 12.806], [1.622, 10.384, 14.285], [2.15, 1.126, 6.356], [9.974, 0.565, 7.793], [9.91, 5.659, 6.763], [6.497, 2.114, 7.116], [2.957, 4.198, 10.269], [7.138, 0.727, 6.546], [5.312, 2.653, 17.827], [8.919, 4.444, 7.235], [8.658, 4.427, 8.853], [4.135, 9.626, 9.059], [7.32, 4.099, 9.78], [5.524, 9.164, 9.754], [1.039, 5.972, 11.794], [6.092, 4.233, 8.731], [9.125, 1.803, 12.083], [2.488, 2.455, 7.251], [8.942, 10.105, 8.611], [6.124, 3.7, 7.188], [1.508, 7.546, 6.473], [8.492, 1.073, 5.701], [6.814, 7.828, 11.426], [8.894, 0.323, 10.026], [8.85, 6.638, 10.144], [3.309, 4.565, 8.717], [6.03, 0.002, 5.6], [0.724, 1.404, 5.623], [4.33, 3.819, 11.077], [3.576, 2.724, 20.709], [5.326, 3.841, 20.991], [0.079, 5.251, 20.509], [5.32, 5.212, 22.46], [3.893, 5.922, 14.292], [7.165, 0.274, 18.335], [7.069, 5.607, 18.333], [7.079, 1.258, 22.1], [7.077, 0.001, 20.518], [8.76, 1.467, 18.453], [1.825, 10.462, 22.472], [5.757, 5.156, 15.002], [7.074, 7.975, 20.701], [3.714, 9.322, 16.906], [1.806, 9.367, 18.832], [0.023, 9.622, 16.913], [1.739, 8.428, 16.924], [3.542, 0.035, 18.488], [10.396, 5.331, 18.308], [1.919, 2.596, 16.463], [3.564, 5.252, 20.509], [8.64, 2.974, 16.811], [8.83, 3.84, 20.994], [8.823, 5.215, 22.461], [0.085, 2.025, 16.939], [5.489, 3.965, 18.816], [8.832, 10.462, 22.47], [5.327, 10.463, 22.474], [5.324, 9.093, 21.001], [3.67, 5.184, 18.31], [3.573, 0.0, 20.517], [7.764, 9.12, 13.742], [0.079, 2.725, 20.711], [3.57, 6.503, 22.094], [1.827, 3.842, 20.997], [0.059, 0.491, 18.364], [0.078, 0.002, 20.513], [0.072, 7.976, 20.704], [5.33, 2.405, 22.52], [1.819, 7.655, 22.524], [8.717, 4.134, 18.835], [5.257, 6.509, 19.032], [2.087, 1.359, 18.182], [3.578, 1.256, 22.1], [6.931, 7.406, 17.207], [0.347, 7.01, 17.166], [5.416, 9.318, 18.837], [1.829, 2.405, 22.528], [5.324, 7.652, 22.522], [2.968, 6.976, 17.757], [6.656, 2.093, 17.146], [7.071, 6.505, 22.09], [1.796, 4.357, 18.627], [7.069, 5.251, 20.505], [4.996, 7.771, 17.515], [8.824, 9.093, 20.997], [0.078, 1.254, 22.101], [7.731, 9.905, 16.623], [1.96, 4.411, 15.485], [8.891, 8.172, 17.197], [7.08, 2.726, 20.707], [8.82, 7.655, 22.521], [4.866, 5.744, 16.703], [5.089, 1.33, 18.732], [1.822, 9.093, 20.997], [3.572, 7.976, 20.71], [2.825, 3.686, 13.178], [3.958, 3.142, 17.063], [1.823, 5.213, 22.471], [8.828, 2.406, 22.527], [8.804, 9.435, 18.902], [0.072, 6.507, 22.094], [8.814, 6.649, 18.596], [8.659, 0.169, 14.704], [3.096, 7.714, 13.795], [10.329, 5.933, 15.367], [0.081, 0.09, 14.047], [5.414, 3.684, 13.629], [0.217, 2.854, 11.472], [9.951, 4.532, 16.583]]}, "structure_after_r2SCAN": {"cell_angstrom": [10.5, 10.5, 28.0], "elements": "O Si O O O Si Si Si Si O O Si O O O O Si O O O O O O Si O Si O O O O O Si O O O O Si O O Si O O Si O Si Si O O O Si Si Si Si O Si Si O Si O O O Si Si O O O O O O O O O O Hf O O O Hf Hf Hf O O O Hf O O O O Hf Hf Hf Hf O Hf Hf O O O O O Hf Hf O O O Hf Hf Hf O O O O O O O Hf O O O O O O O Hf O O Hf Hf Hf O O Hf O O O O Hf O O O O O O Hf O In Li Li O O In O", "tags": "10011101111111000001100011010111011110101011100001010001110100000111000122221112212121111111212211222121222122221112111221121212211122112211221211111111", "positions_angstrom": [[4.112, 1.453, 12.354], [4.524, 10.298, 6.136], [1.972, 4.996, 6.682], [3.327, 10.424, 10.249], [1.805, 2.952, 10.272], [2.432, 4.902, 14.05], [3.104, 3.962, 7.252], [7.797, 6.524, 11.304], [6.068, 9.233, 11.286], [0.494, 7.363, 11.103], [8.549, 6.651, 12.73], [7.994, 1.217, 11.02], [8.356, 1.986, 14.988], [7.118, 5.069, 11.025], [4.598, 0.019, 7.774], [3.506, 0.895, 5.473], [0.924, 6.164, 7.147], [7.426, 4.479, 6.529], [9.435, 8.549, 8.846], [10.322, 4.773, 11.621], [4.718, 9.366, 12.217], [1.912, 10.171, 7.077], [0.801, 6.593, 8.716], [9.848, 1.529, 6.48], [8.896, 7.367, 15.185], [7.845, 7.488, 13.959], [3.828, 8.836, 5.912], [7.368, 2.515, 10.26], [4.62, 3.964, 6.585], [1.351, 5.983, 13.358], [2.324, 5.499, 10.98], [10.178, 7.338, 9.663], [3.237, 8.404, 8.43], [7.014, 4.462, 16.388], [1.824, 8.744, 14.833], [2.029, 0.979, 15.053], [3.584, 0.01, 11.87], [7.57, 10.186, 7.729], [6.487, 6.623, 14.237], [2.565, 8.672, 6.956], [6.867, 0.159, 11.53], [9.697, 3.078, 6.887], [4.136, 3.055, 12.551], [2.256, 10.158, 12.706], [1.448, 10.208, 14.146], [2.15, 1.126, 6.356], [9.974, 0.565, 7.793], [9.91, 5.659, 6.763], [6.497, 2.114, 7.116], [2.9, 4.165, 10.24], [7.138, 0.727, 6.546], [5.186, 2.546, 17.669], [8.919, 4.444, 7.235], [8.658, 4.427, 8.853], [4.135, 9.626, 9.059], [7.321, 4.067, 9.763], [5.524, 9.19, 9.748], [0.944, 5.91, 11.736], [6.092, 4.233, 8.731], [9.081, 1.79, 12.077], [2.488, 2.455, 7.251], [8.942, 10.105, 8.611], [6.124, 3.7, 7.188], [1.508, 7.546, 6.473], [8.492, 1.073, 5.701], [6.755, 7.774, 11.353], [8.878, 0.3, 10.034], [8.805, 6.625, 10.073], [3.309, 4.565, 8.717], [6.03, 0.002, 5.6], [0.724, 1.404, 5.623], [4.239, 3.72, 11.069], [3.44, 2.614, 20.563], [5.19, 3.731, 20.844], [-0.057, 5.141, 20.362], [5.183, 5.102, 22.313], [3.757, 5.806, 14.154], [7.026, 0.178, 18.2], [6.941, 5.501, 18.21], [6.943, 1.148, 21.954], [6.941, -0.109, 20.372], [8.63, 1.353, 18.31], [1.689, 10.352, 22.326], [5.624, 5.038, 14.895], [6.938, 7.865, 20.554], [3.578, 9.212, 16.763], [1.679, 9.268, 18.699], [-0.106, 9.544, 16.788], [1.599, 8.322, 16.807], [3.423, -0.081, 18.344], [10.262, 5.213, 18.144], [1.802, 2.459, 16.322], [3.428, 5.142, 20.362], [8.509, 2.873, 16.674], [8.694, 3.73, 20.847], [8.687, 5.105, 22.314], [-0.035, 1.981, 16.854], [5.345, 3.85, 18.667], [8.696, 10.352, 22.324], [5.191, 10.353, 22.327], [5.188, 8.983, 20.854], [3.524, 5.083, 18.16], [3.437, -0.11, 20.37], [7.522, 9.03, 13.651], [-0.057, 2.615, 20.565], [3.434, 6.393, 21.948], [1.691, 3.732, 20.85], [-0.067, 0.403, 18.235], [-0.058, -0.108, 20.366], [-0.064, 7.866, 20.558], [5.194, 2.295, 22.373], [1.683, 7.545, 22.377], [8.592, 4.02, 18.69], [5.12, 6.392, 18.882], [1.976, 1.244, 18.025], [3.442, 1.146, 21.954], [6.798, 7.281, 17.073], [0.206, 6.916, 17.054], [5.275, 9.203, 18.701], [1.693, 2.295, 22.381], [5.188, 7.542, 22.376], [2.827, 6.876, 17.641], [6.539, 1.981, 17.015], [6.935, 6.395, 21.943], [1.658, 4.235, 18.492], [6.933, 5.141, 20.358], [4.866, 7.663, 17.372], [8.688, 8.983, 20.85], [-0.058, 1.144, 21.954], [7.579, 9.793, 16.502], [1.851, 4.323, 15.441], [8.752, 8.069, 17.096], [6.944, 2.616, 20.56], [8.684, 7.545, 22.374], [4.705, 5.651, 16.558], [4.954, 1.227, 18.584], [1.686, 8.983, 20.851], [3.436, 7.866, 20.563], [2.649, 3.558, 13.121], [3.843, 3.01, 16.884], [1.687, 5.103, 22.324], [8.692, 2.296, 22.38], [8.666, 9.335, 18.771], [-0.064, 6.397, 21.947], [8.684, 6.535, 18.474], [8.509, 0.046, 14.577], [2.932, 7.573, 13.675], [10.171, 5.892, 15.207], [-0.095, -0.143, 13.864], [5.251, 3.526, 13.614], [0.152, 2.81, 11.379], [9.765, 4.478, 16.41]]}, "run_times": ["melt and quench of 2 cells with the learned potential PET-MAD, 64 runs (152 atoms): 3,425 to 6,943 s each on 4 vCPUs (AMD EPYC, Intel Xeon).", "r²SCAN relaxation, 128 runs (152 atoms): 103 to 882 s each on 16 vCPUs (AMD EPYC, Intel Xeon).", "HSE06 single point, 4 runs (152 atoms): 341 to 690 s each on 16 vCPUs (AMD EPYC, Intel Xeon)."]}